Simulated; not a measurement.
{"formula": "BiGaTeO6", "space_group": "P312", "property": "surface energy and band edges", "of": {"face": "(1 1 -2 0)", "termination": "half a plane of O, with half a plane of O at 0.67 Å and O at 0.93 Å beneath it as cut"}, "method": {"name": "r²SCAN on a slab, with HSE06 for the band edges that are marked so", "program": "dft", "known_error": "In our tests on ten faces, ionisation energies were on average 0.4 eV off in HSE06 and 0.8 in r²SCAN, and up to 1.1 and 1.7 too low (MgO), and seven faces' affinities 0.3 and 0.4 eV off on average, and up to 0.9 and 1.2; the surface energy is untested."}, "notes": ["The cut isn't flat, but goes round some atoms.", "The cut breaks 8.9 Bi–O (2.39 Å) and 8.9 Ga–O (1.98 Å) bonds per nm², for the two new faces together.", "The slab is bare and stoichiometric. A learned potential (PET-OMat) chose its cut and starting positions, from which r²SCAN relaxed it, with its middle held. A reconstruction may have been missed.", "The remaining notes are on the crystal's structure and ground state.", "With spin–orbit coupling a gap in r²SCAN is usually too narrow, so it needn't be nearer the real one than the gap without."], "values": {"surface_energy_J_per_m2": 1.17, "ionisation_energy_eV": 6.73, "electron_affinity_eV": 3.89, "ionisation_energy_hse06_eV": 7.21, "electron_affinity_hse06_eV": 3.62, "gap_at_face_eV": 2.84, "tensile_surface_stress_averaged_over_directions_N_per_m": -0.1, "outer_atoms_move_out_from_slab_middle_A": {"O": -0.33}}, "structure": {"cell": {"a": 5.163, "c": 5.01}, "sites": [["Bi", "1a", 0, 0, 0], ["Ga", "1d", "1/3", "2/3", 0.5], ["Te", "1f", "2/3", "1/3", 0.5], ["O", "6l", 0.3741, 0.0073, 0.2854]], "relaxed_in": "r²SCAN", "starting_structure": "a calculated one from the Open Quantum Materials Database", "slab": {"atoms": 54, "thickness_A": 15.5, "surface_cell": {"a": 5.01, "b": 8.94, "gamma": 90.0}}}, "ground_state": {"method": "r²SCAN", "program": "dft", "energy_above_hull_meV_per_atom": 0, "magnetic_order": "none"}, "notes_on_the_results": {"notes": ["The values leave out spin–orbit coupling, which takes the crystal's gap from 2.84 to 2.31 eV, and can move both band edges.", "Another cut of this face gives 1.17 J/m².", "The remaining notes are on the crystal's structure and ground state.", "Without spin–orbit coupling, a wide gap in r²SCAN of an oxide of Bi is typically within about 10% of the measured edge of absorption."]}, "run_times": {"this_property": ["The learned potential PET-OMat, first guess at the structure, which DFT may not use (9 atoms): 8 s on 4 vCPUs (Intel Xeon).", "The learned potential PET-OMat, screening and relaxations of candidate slabs, 4 runs (at most 128 atoms): from 83 s (1 face) to 6.5 min (12 faces) on 16 vCPUs, summing to 11 min.", "r²SCAN single point, 14 runs: from 17 s (54 atoms, 6 k-points, cell with vacuum) to 9.4 min (108 atoms, 55 k-points, cell with vacuum) on 16 vCPUs (AMD EPYC), summing to 20 min.", "r²SCAN single point, 10 runs: from 8 s (9 atoms, 96 k-points) to 5.8 min (9 atoms, 1,760 k-points) on 4 vCPUs (AMD EPYC), summing to 8.8 min.", "r²SCAN relaxation in a fixed cell (27 atoms, 16 k-points, cell with vacuum, 6 steps): 30 s on 4 vCPUs (AMD EPYC 9R45).", "r²SCAN relaxation in a fixed cell, 7 runs (cell with vacuum): from 27 s (45 atoms, 16 k-points, 5 steps) to 53 s (72 atoms, 8 k-points, 5 steps) on 16 vCPUs, summing to 4.5 min.", "r²SCAN single point with band energies, 4 runs (cell with vacuum): from 44 s (45 atoms, 16 k-points, bands at 38 k-points) to 2.0 min (72 atoms, 12 k-points, bands at 22 k-points) on 16 vCPUs (AMD EPYC), summing to 5.1 min.", "r²SCAN single point with band energies, 2 runs (9 atoms, bands at 1 k-point): 9 s (4×4×4 k-mesh) and 10 s (96 k-points) on 4 vCPUs (AMD EPYC).", "HSE06 single point with band energies (9 atoms, 96 k-points, bands at 3 k-points): 19 s on 16 vCPUs (AMD EPYC).", "HSE06 single point, 4 runs (cell with vacuum): from 3.2 min (27 atoms, 9 k-points) to 13 min (54 atoms, 6 k-points) on 16 vCPUs (AMD EPYC), summing to 29 min.", "Together these used 19 vCPU-hours.", "These runs were for 6 cuts of its faces together."]}}